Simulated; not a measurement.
{"formula": "ZrMnNiAl5", "space_group": "I4mm", "property": "magnetic moments under pressure", "method": {"name": "r²SCAN, from cells of slightly less and more volume with the shape and atoms relaxed, at 0 K", "program": "dft", "known_error": "In our tests of r²SCAN on three strongly magnetic metals, the net moment's fall with pressure was within 12% of the measured one in two of them, but three times too small in YFe₂, and in 29 crystals whose d ln m/d ln V was 1 or more, another meta-GGA found no magnetic order in half, and typically differed by a factor of two in the rest."}, "notes": ["The remaining notes are on the crystal's structure and ground state.", "r²SCAN can give a metal moments that are too large, or that the real one lacks, and can choose the wrong order."], "structure": {"cell": {"a": 4.012, "c": 14.897}, "sites": [["Zr", "2a", 0, 0, 0], ["Mn", "2a", 0, 0, 0.241], ["Ni", "2a", 0, 0, 0.7574], ["Al", "2a", 0, 0, 0.4927], ["Al", "4b", 0, 0.5, 0.1405], ["Al", "4b", 0, 0.5, 0.3533]], "relaxed_in": "r²SCAN", "starting_structure": "a calculated one from the Open Quantum Materials Database"}, "values": {"log_moment_slope_with_log_volume": 1.19, "hydrostatic_bulk_modulus_GPa": 116}, "ground_state": {"method": "r²SCAN", "program": "dft", "energy_above_hull_meV_per_atom": 55, "magnetic_order": "ferromagnetic"}, "notes_on_the_results": {"notes": ["With 2% less and more volume (steps of 0.02 in ln V), and the shape and atoms relaxed, in the same magnetic order, the pressure changes by +2.42 and −2.21 GPa, which is a bulk modulus of 116 GPa. Each 1% of volume changes a by 0.36% and c by 0.29%.", "The integral of the spin density's size, which is 0.52 μB per atom, changes by −2.33% when squeezed and by +2.42% when stretched, so d ln m/d ln V is 1.19. The net moment changes by −0.070 and +0.081 μB per formula unit."]}, "run_times": {"this_property": ["r²SCAN relaxation in a fixed cell, 7 runs (8 atoms, 800 k-points, spin-polarised): from 24 s (2 steps) to 1.7 min (5 steps) on 16 vCPUs (Intel Xeon), summing to 5.0 min."]}}